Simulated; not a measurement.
{"formula": "ScZr3Ni2", "space_group": "Pmc2_1", "property": "relaxed structure and formation energy", "method": {"name": "r²SCAN", "program": "dft", "known_error": "On alloys and other crystals with few anions or none in our tests, it missed measured formation enthalpies by 0.05 eV per atom and volumes by 1.5% on average. Its competing phases and elements may have used any of our builds. Put on one zero, their energies agreed within 0.13 meV per atom in nine of ten, but about one magnetic run in fifty ended in another state."}, "notes": ["A learned potential took the relaxation's first steps, and DFT finished it. No distortion of lower symmetry was looked for, except any that an order of spins or orbitals brings, so the crystal may be unstable against one.", "The hull is built from a list of measured and predicted phases of these elements, in the same method. Most of those were relaxed by a learned potential and then loosely by DFT, which in a few left the potential's cell as it was.", "In our tests the cohesive energies of 22 transition metals missed by 0.4 eV per atom on average, and a compound carries its elements' errors in proportion.", "The states at the Fermi level are averaged over about 0.1 eV.", "A label such as Zr1 counts that element's sites, in the structure's order.", "The formation energy is relative to hcp Sc (ferromagnetic in r²SCAN, unlike the real metal; the moments lower that metal by about 40 meV per Sc atom), ω-Zr (lower in r²SCAN than its usual form) and ferromagnetic fcc Ni.", "Our list of phases has no other structure of this formula, so none was compared."], "values": {"formation_energy_eV_per_atom": -0.258, "energy_above_hull_meV_per_atom": 72, "cohesive_energy_eV_per_atom": 5.33, "band_gap_eV": 0.0, "states_at_fermi_level_per_eV_per_atom": 0.76, "unenhanced_sommerfeld_coefficient_mJ_per_K2_per_mol_of_atoms": 1.79, "density_g_per_cm3": 6.3, "volume_Å3_per_atom": 19.16, "magnetic_order": "none", "dimensions_of_bonding": 3, "is_polar": true, "nearest_neighbours_Å": {"Zr–Ni": 2.54, "Sc–Ni": 2.7}, "neighbours": {"Sc": "4 Ni (2 at 2.70 and 2 at 2.79 Å), 8 Zr at 3.27 to 3.58 Å and 2 Sc at 3.31 Å", "Zr1": "3 Ni (2 at 2.54 and 1 at 2.77 Å), 8 Zr at 3.05 to 3.37 Å and 2 Sc at 3.30 and 3.35 Å [1 more Ni at 3.37 Å]", "Zr2": "4 Ni (2 at 2.56, 1 at 2.61 and 1 at 3.25 Å), 6 Zr at 3.05 to 3.48 Å and 4 Sc (2 at 3.27 and 2 at 3.34 Å)", "Zr3": "4 Ni (2 at 2.74 and 2 at 2.75 Å), 8 Zr at 3.27 to 3.48 Å and 2 Sc at 3.58 Å", "Ni1": "7 Zr at 2.56 to 2.77 Å", "Ni2": "4 Zr (2 at 2.54, 1 at 2.61 and 1 at 3.25 Å) and 4 Sc (2 at 2.70 and 2 at 2.79 Å)"}, "shortest_distances_of_other_pairs_Å": {"Ni–Ni": 3.31}, "lowest_mixture_of_other_formulas": [{"formula": "ScZrNi", "space_group": "Pnma", "share_of_atoms": 0.438, "formation_energy_eV_per_atom": -0.357, "structure_is_by_analogy": true}, {"formula": "ZrNi", "space_group": "Cmcm", "share_of_atoms": 0.375, "formation_energy_eV_per_atom": -0.456, "structure_is_from": "the Materials Project"}, {"formula": "ScZr8", "space_group": "P6/mmm", "share_of_atoms": 0.188, "formation_energy_eV_per_atom": -0.02, "structure_is_by_analogy": true}], "energy_above_that_mixture_meV_per_atom": 72}, "structure": {"cell": {"a": 3.313, "b": 8.763, "c": 7.918}, "sites": [["Sc", "2a", 0, 0.0764, 0], ["Zr", "2a", 0, 0.2805, 0.3501], ["Zr", "2b", 0.5, 0.2086, 0.664], ["Zr", "2b", 0.5, 0.4385, 0.023], ["Ni", "2a", 0, 0.4178, 0.7472], ["Ni", "2b", 0.5, 0.0687, 0.284]], "relaxed_in": "r²SCAN", "before_relaxation": {"source": "a calculated one from the Alexandria database", "space_group": "Pmc2_1", "cell": {"a": 3.323, "b": 8.821, "c": 7.93}, "sites": [["Sc", "2a", 0, 0.0781, 0], ["Zr", "2a", 0, 0.2843, 0.3537], ["Zr", "2b", 0.5, 0.2072, 0.6655], ["Zr", "2b", 0.5, 0.4357, 0.0284], ["Ni", "2a", 0, 0.4168, 0.7525], ["Ni", "2b", 0.5, 0.0711, 0.2831]]}}, "notes_on_the_results": {"notes": ["No lower state came from starting with parallel or opposed spins."]}, "run_times": {"relaxation_and_ground_state": ["The learned potential PET-OMat, first guess at the structure, which DFT may not use (12 atoms): 10 s on 4 vCPUs (AMD EPYC).", "r²SCAN single point, 14 runs (12 atoms): from 19 s (144 k-points, light settings) to 52 s (144 k-points, spin-polarised, light settings) on 4 vCPUs (AMD EPYC), summing to 9.8 min.", "r²SCAN single point, 7 runs: from 17 s (12 atoms, 400 k-points) to 41 s (24 atoms, 72 k-points, spin-polarised, light settings) on 16 vCPUs (AMD EPYC), summing to 3.5 min.", "r²SCAN relaxation (12 atoms, 192 k-points, 6 steps): 33 s on 16 vCPUs (AMD EPYC).", "r²SCAN single point with band energies (12 atoms, 216 k-points, bands at 198 k-points): 30 s on 16 vCPUs (AMD EPYC).", "Together these used 1.9 vCPU-hours."]}}